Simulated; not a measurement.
{"formula": "La2OTe2", "space_group": "Ibam", "property": "Seebeck coefficient against doping and temperature", "of": {"carriers": "electrons"}, "method": {"name": "Boltzmann equation at a constant relaxation time, on HSE06's bands with spin–orbit coupling, as our own script fitted them to its levels and r²SCAN's", "program": "The DFT code and BoltzTraP2 26.3.1", "known_error": "In our tests on 16 doped crystals with gaps under 1 eV in r²SCAN, it missed 66 measured coefficients by 20 μV/K in the median, and nine in ten by under 70."}, "notes": ["BoltzTraP2 interpolated the bands from 112 k-points that symmetry leaves distinct, and misses further points near the edges by about 1 meV.", "The undoped values hang on the gap, and the coefficient above all on the assumption that electrons and holes have the same relaxation time. At 300 and 600 K they hold only for a perfect crystal, since a real one's defects can outnumber so few carriers. At 300 K the coefficient can be tens of μV/K off, since the sums count no state over 18 kT from the Fermi level.", "Each mass is that of one parabolic band with as many electrons and the same conductivity or Seebeck coefficient. Those are of the electrons alone, and count the undoped crystal's own among them.", "The values without an axis are for grains of all orientations side by side.", "While one sign of carrier conducts, the coefficient depends on how the relaxation time changes with energy, and not on its length. The second set of values has scattering in proportion to the density of states, which in doped crystals missed measurements by more, nearly always falling short, and sometimes had the wrong sign.", "The highest power factor is sought among the dopings of 10¹⁷ to 10²¹ per cm³ that give the coefficient the carriers' own sign, and leave the Fermi level within 0.5 eV of the gap.", "Doping only moves the Fermi level in the static crystal's bands, which is crude at 10²¹ per cm³. Phonon drag and polarons are left out, and whether the crystal can be so doped or so heated isn't calculated.", "The remaining notes are on the crystal's structure and ground state.", "Without spin–orbit coupling, a narrow gap in r²SCAN+rVV10 of a compound of Sb, Te, Hg or Tl can be too wide as well as too narrow.", "With spin–orbit coupling a gap in r²SCAN+rVV10 is usually too narrow, so it needn't be nearer the real one than the gap without."], "caution": "Some of these results are doubtful; see the notes after them.", "structure": {"cell": {"a": 6.837, "b": 12.998, "c": 6.313}, "sites": [["La", "8j", 0.1872, 0.0998, 0], ["O", "4a", 0, 0, 0.25], ["Te", "8j", 0.1719, 0.3521, 0]], "relaxed_in": "r²SCAN+rVV10", "starting_structure": "a calculated one from the Alexandria database"}, "values": {"net_doping_per_cm3": [1e+18, 1e+19, 1e+20, 1e+21], "seebeck_coefficient_microvolt_per_K": {"300 K": [-366, -180, -54, null], "600 K": [-453, -265, -102, null], "900 K": [-262, -312, -141, null]}, "seebeck_coefficient_with_scattering_by_density_of_states_microvolt_per_K": {"300 K": [-316, -137, -31, null], "600 K": [-402, -215, -65, null], "900 K": [-283, -260, -95, null]}, "seebeck_coefficient_by_axis_microvolt_per_K": {"a": {"300 K": [-367, -180, -54, null], "600 K": [-451, -265, -102, null], "900 K": [-181, -309, -142, null]}, "b": {"300 K": [-367, -181, -55, null], "600 K": [-458, -266, -103, null], "900 K": [-367, -316, -142, null]}, "c": {"300 K": [-366, -179, -54, null], "600 K": [-451, -264, -101, null], "900 K": [-226, -309, -140, null]}}, "conductivity_over_relaxation_time_1e18_per_ohm_m_s": {"300 K": [0.079, 0.77, 7.0, null], "600 K": [0.075, 0.74, 6.9, null], "900 K": [0.14, 0.72, 6.7, null]}, "conductivity_over_relaxation_time_by_axis_1e18_per_ohm_m_s": {"a": {"300 K": [0.042, 0.42, 3.8, null], "600 K": [0.041, 0.4, 3.7, null], "900 K": [0.081, 0.39, 3.6, null]}, "b": {"300 K": [0.084, 0.82, 7.6, null], "600 K": [0.081, 0.79, 7.5, null], "900 K": [0.13, 0.77, 7.3, null]}, "c": {"300 K": [0.11, 1.1, 9.7, null], "600 K": [0.1, 1.0, 9.5, null], "900 K": [0.2, 0.99, 9.2, null]}}, "undoped_seebeck_coefficient_microvolt_per_K": {"300 K": -39, "600 K": -62, "900 K": -72}, "undoped_seebeck_coefficient_with_scattering_by_density_of_states_microvolt_per_K": {"300 K": -137, "600 K": -147, "900 K": -155}, "undoped_seebeck_coefficient_by_axis_microvolt_per_K": {"a": {"300 K": 217, "600 K": 81, "900 K": 42}, "b": {"300 K": -541, "600 K": -329, "900 K": -254}, "c": {"300 K": 91, "600 K": 15, "900 K": -20}}, "undoped_conductivity_over_relaxation_time_1e18_per_ohm_m_s": {"300 K": 1.2e-05, "600 K": 0.0092, "900 K": 0.11}, "undoped_conductivity_over_relaxation_time_by_axis_1e18_per_ohm_m_s": {"a": {"300 K": 7.9e-06, "600 K": 0.0061, "900 K": 0.072}, "b": {"300 K": 8.7e-06, "600 K": 0.0073, "900 K": 0.092}, "c": {"300 K": 1.8e-05, "600 K": 0.014, "900 K": 0.17}}, "undoped_carriers_of_each_sign_per_cm3": {"300 K": 76000000000000.0, "600 K": 6.8e+16, "900 K": 9e+17}, "fermi_level_above_the_conduction_band_bottom_eV": {"300 K": [-0.04, 0.03, 0.19, null], "600 K": [-0.15, -0.02, 0.18, null], "900 K": [-0.24, -0.08, 0.16, null]}, "conductivity_mass_in_electron_masses": {"300 K": [0.36, 0.36, 0.4, null], "600 K": [0.38, 0.38, 0.41, null], "900 K": [0.4, 0.4, 0.42, null]}, "seebeck_mass_in_electron_masses": {"300 K": [0.37, 0.37, 0.39, null], "600 K": [0.38, 0.38, 0.4, null], "900 K": [0.39, 0.39, 0.4, null]}, "highest_power_factor_over_relaxation_time_1e10_W_per_m_K2_s": {"300 K": 2.7, "600 K": 7.4, "900 K": 13}, "doping_at_that_power_factor_per_cm3": {"300 K": 2e+19, "600 K": 6e+19, "900 K": 1e+20}, "seebeck_coefficient_at_that_power_factor_microvolt_per_K": {"300 K": -132, "600 K": -134, "900 K": -136}, "gap_of_these_bands_eV": 0.59}, "ground_state": {"method": "r²SCAN+rVV10", "program": "dft", "energy_above_hull_meV_per_atom": 45, "magnetic_order": "none"}, "notes_on_the_results": {"notes": ["The bands are r²SCAN's, corrected by a fit to HSE06's own levels at 36 k-points. Near the edges the fit misses a point that is left out of it by about 1 meV, on average.", "The bands have a gap of 0.59 eV, against a gap of 0.38 eV in r²SCAN with spin–orbit coupling. HSE06 places f bands only roughly, so these results would be unreliable if the narrow f bands of La lay near a band edge, which this calculation doesn't tell.", "Within 0.3 eV of their bottom, the conduction bands have minima at the zone-boundary point k = (0, 1, 0) (one valley). Here k is in the reciprocal axes of the conventional cell. Valleys with a barrier of under 15 meV between them count as one.", "The undoped crystal's own electrons and holes change the coefficient by 10 μV/K or more up to 10¹⁸ per cm³ at 900 K, and the second set's often at heavier doping and lower temperature too. Those values hang on the gap, and on giving electrons and holes the same relaxation time.", "A null Seebeck coefficient at one doping is where the Fermi level would lie over 0.5 eV beyond the gap, which wasn't calculated."]}, "run_times": {"this_property": ["r²SCAN single point, 2 runs (10 atoms): 8 s (32 k-points) and 15 s (128 k-points) on 4 vCPUs (AMD EPYC).", "r²SCAN single point with band energies (10 atoms, 75 k-points, bands at 95 k-points): 11 s on 16 vCPUs (AMD EPYC).", "r²SCAN single point with band energies (10 atoms, 75 k-points, bands at 8 k-points): 12 s on 4 vCPUs (AMD EPYC).", "r²SCAN+SOC single point with band energies, 5 runs (10 atoms, 75 k-points): from 13 s (bands at 4 k-points) to 43 s (bands at 66 k-points) on 16 vCPUs (Intel Xeon), summing to 2.2 min.", "Gaussian-process model of a hybrid's correction to the bands, 3 runs: 1 to 2 s each on 4 vCPUs (AMD EPYC), summing to 5 s.", "HSE06+SOC single point with band energies, 2 runs (10 atoms, 16 k-points, light settings): 2.3 min (bands at 18 k-points) and 2.7 min (bands at 12 k-points) on 16 vCPUs (Intel Xeon).", "BoltzTraP2, band interpolation and Boltzmann transport (10 atoms, 4 bands, 112 irreducible k-points): 3 s on 4 vCPUs (AMD EPYC).", "BoltzTraP2, band interpolation and search for valleys (10 atoms, 4 bands, 112 irreducible k-points): 3 s on 4 vCPUs (AMD EPYC).", "Together these used 2.0 vCPU-hours."]}}